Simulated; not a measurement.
{"formula": "Sr2Pd4Ge3As", "space_group": "P-4m2", "property": "optical response and colour of a metal", "method": {"name": "r²SCAN", "program": "dft", "known_error": "In our tests on 21 metals, its reflectance near 633 nm missed the measured one by 4 percentage points in the median, but by 19 to 28 in copper, TiN and AuAl₂, and in an earlier test by 38 in VN."}, "notes": ["The spectrum is that of independent particles, without local fields or spin–orbit coupling. The free electrons' damping isn't calculated, but taken as 0.1 eV. The transitions between bands are smeared by 0.1 eV, and their lifetimes, which would smooth peaks and dips, are left out.", "A reflectance is a flat surface's at normal incidence, and the colour is that of its mirror reflection in daylight. They and ε are means over polarisations. The film is free-standing and has that mean ε, and the sunlight is AM1.5G. The sphere is far smaller than the wavelength, and a value for a range is a mean over photon energy.", "The lowest plasmon is taken as the first energy at which ε₁ rises through zero with an ε₂ under 2, or under 5 if that zero is sharp. The strongest peak of energy loss can lie far higher. Over 8 eV ε₁ often grazes zero, so the plasmon can be many eV wide, and another zero could have counted. Its energy hasn't been tested against measurement."], "values": {"unscreened_plasma_energy_of_free_electrons_eV": 4.47, "least_unscreened_plasma_energy_over_polarisations_eV": 2.72, "polarisation_of_plasmon_and_onset": "across c", "lowest_plasmon_eV": 12.4, "interband_onset_eV": null, "reflectance_percent": {"450 nm": 38, "550 nm": 62, "633 nm": 68, "650 nm": 69}, "permittivity_at_633_nm": {"ε1": -9.4, "ε2": 11}, "interband_ε2": {"0.5 eV": 58, "0.75 eV": 49, "1 eV": 38, "1.25 eV": 26, "1.5 eV": 20, "2 eV": 10, "3 eV": 5.3, "5 eV": 7.1}, "plasmonic_quality_−ε1/ε2_at_633_nm": 0.89, "colour_CIELAB": {"L*": 83, "a*": -3, "b*": 21, "C*": 22}, "sunlight_absorbed_by_an_opaque_piece_percent": 35, "daylight_through_a_10_nm_film_percent": 42, "width_of_hyperbolic_range_eV": 0.0, "absorption_of_a_small_sphere_in_water_um2_per_um3": {"400 to 700 nm": 34, "700 to 1350 nm": 4.2}, "mean_interband_ε2_from_800_to_2500_nm": 38}, "structure": {"cell": {"a": 4.464, "c": 9.998}, "sites": [["Sr", "2g", 0, 0.5, 0.2549], ["Pd", "1a", 0, 0, 0], ["Pd", "1b", 0.5, 0.5, 0], ["Pd", "2g", 0, 0.5, 0.6265], ["Ge", "1c", 0.5, 0.5, 0.5], ["Ge", "2g", 0, 0.5, 0.8806], ["As", "1d", 0, 0, 0.5]], "relaxed_in": "r²SCAN", "starting_structure": "a calculated one from the Alexandria database"}, "ground_state": {"method": "r²SCAN", "program": "dft", "energy_above_hull_meV_per_atom": 46, "magnetic_order": "none"}, "notes_on_the_results": {"notes": ["The free electrons' plasma energy is 4.47 eV (5.1 across c and 2.7 along c). The plasmon is given for light polarised across c, where the crystal conducts best. That polarisation's ε₁ first rises through zero at 2.75 eV, but with an ε₂ of 4.3 that is too damped to count as a plasmon. With such a loss a zero counts only if its width is under a fifth of its energy, and this one's width is 0.68 eV. The lowest zero that is sharp, or has little loss, is the plasmon at 12.40 eV.", "Up to 8 eV, the mean ε₂ of the transitions between bands has a local peak of 7.3 at 4.9 eV. For light polarised across c, the ε₂ of the transitions between bands is already over 1 at 0.3 eV, the lowest energy that is looked at, so no onset is given. A clear window, in which it stays under 1 just above the plasmon, is looked for only where the plasmon lies under 5 eV.", "At 633 nm, depending on the polarisation, it reflects 71% across c and 63% along c, a contrast of 8 points.", "Between 0.5 and 5 eV, a small sphere of it in water absorbs with its most prominent peak at 2.60 eV, where its cross-section for each volume is 51 μm² per μm³ and ε is −2.1 + 4.2i for the polarisation that absorbs most. The sphere's plasmon needs ε₁ near −3.5 and a small ε₂.", "From 0.45 eV to 1.34 eV, ε₁ is negative for one polarisation and positive for another, and that is the widest of several such stretches. But to count as hyperbolic it has to be larger in size than ε₂ in both, and no such range is 0.05 eV wide. Within that stretch it comes nearest at 0.73 eV, where ε is −51 + 63i across c and 21 + 38i along c."]}, "run_times": {"this_property": ["r²SCAN single point with independent-particle optics (10 atoms, 294 k-points, 147-point k-mesh for the optics, 166 bands, k·p interpolation between the k-points): 1.9 min on 4 vCPUs (AMD EPYC)."]}}